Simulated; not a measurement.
{"formula": "Ca2Cu5Au5", "space_group": "Pmmm", "property": "electric field gradients and quadrupole couplings", "method": {"name": "r²SCAN", "program": "dft", "known_error": "These runs use's own PAW data, which differ from the ground state's."}, "notes": ["The gradients are for atoms at rest. Vzz is the tensor's principal value of largest size. A coupling is the size of eQVzz/h, for the isotope's tabulated quadrupole moment Q (Stone, IAEA, INDC(NDS)-0833, 2021). A site's number counts its element's sites in the structure's order.", "Spin–orbit coupling is left out, which can move the gradients at and beside Au. In our tests it moved some heavy elements' by next to nothing, and Bi's in Bi₂Se₃ by over half."], "values": {"sites": {"Ca1": {"Vzz_1e21_V_per_m2": 3.38, "asymmetry": 0.04, "isotope": "43Ca", "quadrupole_coupling_size_MHz": 3.33, "highest_NQR_line_MHz": 0.714}, "Ca2": {"Vzz_1e21_V_per_m2": 4.17, "asymmetry": 0.1, "isotope": "43Ca", "quadrupole_coupling_size_MHz": 4.12, "highest_NQR_line_MHz": 0.881}, "Cu1": {"Vzz_1e21_V_per_m2": 5.02, "asymmetry": 0.59, "isotope": "63Cu", "quadrupole_coupling_size_MHz": 26.7, "highest_NQR_line_MHz": 14.1}, "Cu2": {"Vzz_1e21_V_per_m2": 5.06, "asymmetry": 0.37, "isotope": "63Cu", "quadrupole_coupling_size_MHz": 26.9, "highest_NQR_line_MHz": 13.8}, "Au1": {"Vzz_1e21_V_per_m2": 28.6, "asymmetry": 0.58, "Vzz_axis": "along b", "isotope": "197Au", "quadrupole_coupling_size_MHz": 378, "highest_NQR_line_MHz": 199}, "Au2": {"Vzz_1e21_V_per_m2": -21.2, "asymmetry": 0.22, "Vzz_axis": "along a", "isotope": "197Au", "quadrupole_coupling_size_MHz": 281, "highest_NQR_line_MHz": 142}, "Au3": {"Vzz_1e21_V_per_m2": -21.0, "asymmetry": 0.4, "Vzz_axis": "along a", "isotope": "197Au", "quadrupole_coupling_size_MHz": 278, "highest_NQR_line_MHz": 143}}}, "structure": {"cell": {"a": 4.351, "b": 5.177, "c": 9.354}, "sites": [["Ca", "1a", 0, 0, 0], ["Ca", "1g", 0, 0.5, 0.5], ["Cu", "1d", 0.5, 0, 0.5], ["Cu", "4v", 0.5, 0.2489, 0.2598], ["Au", "1f", 0.5, 0.5, 0], ["Au", "2q", 0, 0, 0.3352], ["Au", "2r", 0, 0.5, 0.1834]], "relaxed_in": "r²SCAN", "starting_structure": "a calculated one from the Alexandria database"}, "ground_state": {"method": "r²SCAN", "program": "dft", "energy_above_hull_meV_per_atom": 28, "magnetic_order": "none"}, "notes_on_the_results": {"notes": ["By Löwdin's projections in the DFT code, Au1's d orbitals hold 9.74 electrons, and dxy + dx²−y² − (dxz + dyz)/2 − dz² is −0.03, with z along the axis of Vzz; Au2's d orbitals hold 9.72 electrons, and dxy + dx²−y² − (dxz + dyz)/2 − dz² is +0.02, with z along the axis of Vzz; Au3's d orbitals hold 9.72 electrons, and dxy + dx²−y² − (dxz + dyz)/2 − dz² is +0.02, with z along the axis of Vzz. These counts move charge from anions to cations, so they compare only between sites with like neighbours, and to about 0.03 electron. A positive imbalance makes Vzz more positive, but uneven p orbitals, which aren't counted, often outweigh it.", "The gradient at Au1, Au2 and Au3 is less sure than the known error says. Those of linear gold(I) were 11 to 38% too small, and those of square-planar gold(III) up to 1.9 mm/s off, most of all where the measured one is near zero.", "At Ca1, Ca2, Cu1 and Cu2, a coarser mesh of k-points may change the gradient by up to a quarter, or by 0.04 × 10²¹ V/m² where it is small."]}, "run_times": {"this_property": ["r²SCAN single point with electric field gradients (12 atoms, 880 k-points): 2.8 min on 4 vCPUs (Intel Xeon).", "r²SCAN single point with electric field gradients on a coarser k-mesh as a check (12 atoms, 432 k-points): 65 s on 4 vCPUs (Intel Xeon).", "r²SCAN single point (12 atoms, 432 k-points): 17 s on 16 vCPUs (Intel Xeon).", "Together these used 20 vCPU-minutes."]}}